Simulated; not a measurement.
{"formula": "FePt2Cu", "space_group": "P4/mmm", "property": "magnetic moments under pressure", "method": {"name": "r²SCAN, from cells of slightly less and more volume with the shape and atoms relaxed, at 0 K", "program": "dft", "known_error": "In our tests of r²SCAN on three strongly magnetic metals, the net moment's fall with pressure was within 12% of the measured one in two of them, but three times too small in YFe₂, and in 29 crystals whose d ln m/d ln V was 1 or more, another meta-GGA found no magnetic order in half, and typically differed by a factor of two in the rest."}, "notes": ["The values leave out spin–orbit coupling.", "The remaining notes are on the crystal's structure and ground state.", "r²SCAN puts the magnetic metals Cr, Fe and Co too low in energy beside many of their compounds, so one that has been made can seem unstable, most of all where that element is among its competing phases.", "r²SCAN can give a metal moments that are too large, or that the real one lacks, and can choose the wrong order."], "caution": "The crystal's structure or ground state is in some doubt; see the notes after the results.", "values": {"log_moment_slope_with_log_volume": 0.32, "hydrostatic_bulk_modulus_GPa": 220}, "structure": {"cell": {"a": 3.936, "c": 3.533}, "sites": [["Fe", "1a", 0, 0, 0], ["Pt", "2e", 0, 0.5, 0.5], ["Cu", "1c", 0.5, 0.5, 0]], "relaxed_in": "r²SCAN", "starting_structure": "a calculated one from the Materials Project"}, "ground_state": {"method": "r²SCAN", "program": "dft", "energy_above_hull_meV_per_atom": 21, "magnetic_order": "antiferromagnetic"}, "notes_on_the_results": {"notes": ["With 2% less and more volume (steps of 0.02 in ln V), and the shape and atoms relaxed, in the same magnetic order, the pressure changes by +4.63 and −4.18 GPa, which is a bulk modulus of 220 GPa. Each 1% of volume changes a by 0.32% and c by 0.35%.", "The integral of the spin density's size, which is 0.97 μB per atom, changes by −0.65% when squeezed and by +0.61% when stretched, so d ln m/d ln V is 0.32.", "The remaining notes are on the crystal's structure and ground state.", "The crystal lies 21 meV per atom above another structure of this formula, one from OQMD in space group I4/mmm."]}, "run_times": {"this_property": ["r²SCAN relaxation in a fixed cell, 5 runs (8 atoms, 784 k-points, spin-polarised, 1 step): 11 to 13 s each on 16 vCPUs (AMD EPYC), summing to 58 s."]}}